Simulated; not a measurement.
{"formula": "Ag2HgSiSeS3", "space_group": "Cm", "property": "shifts of the vibrations at Γ with pressure", "method": {"name": "harmonic modes at Γ, from force constants by perturbation theory in r²SCAN, in cells with 2% less and more volume, with the shape and atoms relaxed", "program": "The DFT code, with our own scripts for the modes and their slopes", "known_error": "In our tests on 14 insulators without moments, half of 62 measured slopes, all under 10 cm⁻¹ per GPa, were met within 0.4, and nine in ten within 1.1."}, "notes": ["A Grüneisen parameter is −d ln ν/d ln V, and a slope is that times the frequency over the bulk modulus, both at zero pressure and 0 K.", "Under 50 cm⁻¹ neither a Grüneisen parameter nor a slope counts as a value, since a small error in the forces can change them much.", "In our tests, two codes' Grüneisen parameters differed by up to 0.15 for lines above 170 cm⁻¹, and mostly by up to 0.4 for those from 90 to 150, and none under 90 was compared. For a line near 90 cm⁻¹ that pressure softens fast, they were −5.9 and −4.4.", "Polar modes are taken at their transverse frequencies.", "The cell's angles change too, so the axes' changes needn't add up to the volume's.", "The values leave out spin–orbit coupling.", "The remaining notes are on the crystal's structure and ground state.", "r²SCAN puts Cu's and Ag's filled d levels too high, so such a compound's gap is typically 0.6 to 1.1 eV too narrow, and can close."], "values": {"highest_mode_slope_cm-1_per_GPa": 11.4, "highest_mode_gruneisen_parameter": 1.19, "least_gruneisen_parameter_of_modes_from_50_cm-1": 0.4, "modes": [{"frequency_cm-1": 20, "symmetry": "A″", "allowed_in": "Raman and infrared", "gruneisen_parameter": null, "slope_cm-1_per_GPa": null, "kinetic_energy_and_motion": "Hg 50%, Ag 39%"}, {"frequency_cm-1": 26, "symmetry": "A′", "allowed_in": "Raman and infrared", "gruneisen_parameter": null, "slope_cm-1_per_GPa": null, "kinetic_energy_and_motion": "Ag 47%, Hg 41%"}, {"frequency_cm-1": 45, "symmetry": "A′", "allowed_in": "Raman and infrared", "gruneisen_parameter": null, "slope_cm-1_per_GPa": null, "kinetic_energy_and_motion": "Hg 60%, Ag 18%"}, {"frequency_cm-1": 47, "symmetry": "A″", "allowed_in": "Raman and infrared", "gruneisen_parameter": null, "slope_cm-1_per_GPa": null, "kinetic_energy_and_motion": "Ag 86%"}, {"frequency_cm-1": 59, "symmetry": "A′", "allowed_in": "Raman and infrared", "gruneisen_parameter": 0.4, "slope_cm-1_per_GPa": 0.5, "kinetic_energy_and_motion": "Ag 89%"}, {"frequency_cm-1": 65, "symmetry": "A″", "allowed_in": "Raman and infrared", "gruneisen_parameter": 1.6, "slope_cm-1_per_GPa": 1.9, "kinetic_energy_and_motion": "Ag 91%"}, {"frequency_cm-1": 114, "symmetry": "A″", "allowed_in": "Raman and infrared", "gruneisen_parameter": 2.0, "slope_cm-1_per_GPa": 4.2, "kinetic_energy_and_motion": "Se 34%, Ag 28%, S 22%"}, {"frequency_cm-1": 119, "symmetry": "A′", "allowed_in": "Raman and infrared", "gruneisen_parameter": 1.9, "slope_cm-1_per_GPa": 4.2, "kinetic_energy_and_motion": "Se 39%, Ag 36%"}, {"frequency_cm-1": 139, "symmetry": "A′", "allowed_in": "Raman and infrared", "gruneisen_parameter": 1.8, "slope_cm-1_per_GPa": 4.8, "kinetic_energy_and_motion": "Se 30%, Ag 23%, S 23%"}, {"frequency_cm-1": 169, "symmetry": "A″", "allowed_in": "Raman and infrared", "gruneisen_parameter": 1.2, "slope_cm-1_per_GPa": 3.8, "kinetic_energy_and_motion": "Se 43%, S 39%"}, {"frequency_cm-1": 187, "symmetry": "A′", "allowed_in": "Raman and infrared", "gruneisen_parameter": 1.37, "slope_cm-1_per_GPa": 4.9, "kinetic_energy_and_motion": "Se 49%, S 30%"}, {"frequency_cm-1": 220, "symmetry": "A″", "allowed_in": "Raman and infrared", "gruneisen_parameter": 1.61, "slope_cm-1_per_GPa": 6.7, "kinetic_energy_and_motion": "S 94%"}, {"frequency_cm-1": 233, "symmetry": "A′", "allowed_in": "Raman and infrared", "gruneisen_parameter": 1.33, "slope_cm-1_per_GPa": 5.9, "kinetic_energy_and_motion": "S 74%, Se 19%"}, {"frequency_cm-1": 241, "symmetry": "A″", "allowed_in": "Raman and infrared", "gruneisen_parameter": 0.84, "slope_cm-1_per_GPa": 3.8, "kinetic_energy_and_motion": "S 81%"}, {"frequency_cm-1": 249, "symmetry": "A′", "allowed_in": "Raman and infrared", "gruneisen_parameter": 1.22, "slope_cm-1_per_GPa": 5.7, "kinetic_energy_and_motion": "S 85%"}, {"frequency_cm-1": 268, "symmetry": "A″", "allowed_in": "Raman and infrared", "gruneisen_parameter": 1.39, "slope_cm-1_per_GPa": 7.1, "kinetic_energy_and_motion": "S 90%"}, {"frequency_cm-1": 270, "symmetry": "A′", "allowed_in": "Raman and infrared", "gruneisen_parameter": 1.48, "slope_cm-1_per_GPa": 7.6, "kinetic_energy_and_motion": "S 92%"}, {"frequency_cm-1": 331, "symmetry": "A′", "allowed_in": "Raman and infrared", "gruneisen_parameter": 0.67, "slope_cm-1_per_GPa": 4.2, "kinetic_energy_and_motion": "S 57%, Si 29%"}, {"frequency_cm-1": 426, "symmetry": "A′", "allowed_in": "Raman and infrared", "gruneisen_parameter": 0.98, "slope_cm-1_per_GPa": 7.9, "kinetic_energy_and_motion": "Si 53%, S 45%; stretches Si–S"}, {"frequency_cm-1": 472, "symmetry": "A″", "allowed_in": "Raman and infrared", "gruneisen_parameter": 0.73, "slope_cm-1_per_GPa": 6.6, "kinetic_energy_and_motion": "Si 62%, S 38%; stretches Si–S"}, {"frequency_cm-1": 501, "symmetry": "A′", "allowed_in": "Raman and infrared", "gruneisen_parameter": 1.19, "slope_cm-1_per_GPa": 11.4, "kinetic_energy_and_motion": "Si 64%, S 36%; stretches Si–S"}], "bulk_modulus_GPa": 53, "percent_change_of_axes_for_1_percent_of_volume": {"a": 0.2, "b": 0.46, "c": 0.34}}, "structure": {"cell": {"a": 8.042, "b": 7.894, "c": 7.048, "beta": 124.17}, "sites": [["Ag", "4b", 0, 0.2235, 0], ["Hg", "2a", 0.4658, 0, 0.4936], ["Si", "2a", 0.9671, 0, 0.4786], ["Se", "2a", 0.3106, 0, 0.7364], ["S", "2a", 0.8572, 0, 0.6923], ["S", "4b", 0.3718, 0.2835, 0.2588]], "relaxed_in": "r²SCAN", "starting_structure": "a calculated one from the Open Quantum Materials Database"}, "ground_state": {"method": "r²SCAN", "program": "dft", "energy_above_hull_meV_per_atom": 29, "magnetic_order": "none"}, "notes_on_the_results": {"notes": ["A separate calculation of its harmonic spectrum, by frozen waves, found no imaginary mode at its own wavevectors."]}, "run_times": {"this_property": ["r²SCAN relaxation in a fixed cell, 9 runs (8 atoms, 200 k-points): from 18 s (4 steps) to 29 s (5 steps) on 16 vCPUs (AMD EPYC), summing to 3.6 min.", "r²SCAN DFPT Γ-point phonons with their ground state, 4 runs (8 atoms): from 29 s (128 k-points) to 2.9 min (480 k-points) on 16 vCPUs, summing to 6.0 min.", "Together these used 2.6 vCPU-hours."]}}